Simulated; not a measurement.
{"formula": "LiY2PtO6", "space_group": "P2_1/c", "property": "magnetic ground state among collinear orders", "method": {"name": "r²SCAN", "program": "dft", "known_error": "On insulators without a U in our tests, it told rightly whether a magnet has a net moment or is an antiferromagnet in 124 of 135, missed measured ordered moments by 0.4 μB on average, and gave an order to 9 of 22 that really have none. Its competing phases and elements may have used any of our builds. Put on one zero, their energies agreed within 0.13 meV per atom in nine of ten, but about one magnetic run in fifty ended in another state."}, "notes": ["The moments are spins alone, and a site's is that within a sphere whose radius is about 0.4 of its atom's shortest bond.", "A label such as O1 counts that element's sites, in the structure's order.", "The values with spin–orbit coupling rest on a further run, with no atom moved and the spins started along c. All the others leave it out.", "The ground state's band edges weren't searched for again with spin–orbit coupling, so its gap with that may be too wide. The ground state's two gaps alone don't show whether spin–orbit coupling has inverted the bands."], "caution": "Some of these results are doubtful; see the notes after them.", "values": {"magnetic_order": "antiferromagnetic", "kind_of_order_is_decided_in_this_method": true, "net_moment_μB_per_formula_unit": 0.0, "site_moments_μB": {"Pt": [0.26, -0.26], "O1": [0.03, -0.03], "O2": [0.1, -0.1], "O3": [0.06, -0.06]}, "with_spin_orbit": {"sizes_of_spin_moments_μB": {"Pt": 0.19}}, "without_it_on_the_same_k_points": {"sizes_of_spin_moments_μB": {"Pt": 0.25}}, "list_of_orders": [{"order": "the ground state's order (spins opposed in all of the Pt–Pt pairs at 5.27 Å, all at 5.37 Å and none at 5.71 Å)", "energy_meV_per_magnetic_atom": -10.2}, {"order": "parallel spins", "energy_meV_per_magnetic_atom": 0}, {"order": "spins opposed in none of the Pt–Pt pairs at 5.27 Å, half at 5.37 Å and all at 5.71 Å", "energy_meV_per_magnetic_atom": 1.2}, {"order": "spins opposed in none of the Pt–Pt pairs at 5.27 Å, half at 5.37 Å and none at 5.71 Å", "energy_meV_per_magnetic_atom": 1.4}]}, "structure": {"cell": {"a": 5.278, "b": 5.711, "c": 9.067, "beta": 124.25}, "sites": [["Li", "2a", 0, 0, 0], ["Y", "4e", 0.2226, 0.0824, 0.7468], ["Pt", "2d", 0.5, 0, 0.5], ["O", "4e", 0.1316, 0.1854, 0.4419], ["O", "4e", 0.2671, 0.7041, 0.4389], ["O", "4e", 0.3709, 0.0402, 0.2516]], "relaxed_in": "r²SCAN", "starting_structure": "a calculated one from the Alexandria database"}, "ground_state": {"method": "r²SCAN", "program": "dft", "energy_above_hull_meV_per_atom": 29}, "notes_on_the_results": {"notes": ["By their coarse meshes of k-points, the list's energies can be several meV off.", "Spins are opposed in all of the Pt–Pt pairs at 5.28 Å and in all at 5.36 Å. The spins form alternating (1 0 −2) layers, 4.3 Å apart.", "This is the lowest state found from nine collinear starts. The list's distances and energies, per Pt, are from rougher runs with fewer k-points, on the structure relaxed from parallel spins. With the two compared states relaxed and with the full k-points, this state lies 11.5 meV per Pt below parallel spins. The list leaves out further states, from +2.6 up.", "In r²SCAN, a gap as narrow as this crystal's is often half the real one, or less."]}}